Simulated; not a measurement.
{"material": "amorphous Sb₃₅Ge₂₅Se₄₀", "family": "infrared chalcogenide glasses", "design": {"base": "Se", "second": "Ge", "second_percent": 25, "third": "Sb", "third_percent": 35, "fourth": null, "fourth_percent": 0}, "nominal_atomic_percent": {"Ge": 25.0, "Sb": 35.0, "Se": 40.0}, "method": "One cell of this glass, which learned potentials quenched from the melt and DFT then relaxed. One cell's values scatter about the glass's. The melts were cooled under a load, which was chosen to bring six trial glasses near their measured densities. So fast a quench leaves more disorder than a real glass has, and the composition may really crystallise or unmix. VASP then calculated the cells in r²SCAN+rVV10 at one k-point, without spin. A cell counts as relaxed if no force is over 0.15 eV/Å. A learned potential proposes how the ions follow a strain or a field, and directions in which it slides are pinned. That can leave one cell's modulus a fifth too high. The moduli are Voigt's averages, an upper bound. Neighbours are counted within 0.4 Å of the sum of their covalent radii but not across four-membered rings, and their means are over the atoms. The mean bond length averages each kind of bond's median. The formation energy is from the elements' crystals and molecules, whose runs had their own cutoff and k-meshes, with no correction. The electrons' responses are plain r²SCAN's. The spectrum is of independent electrons on a finer mesh, with the empty bands raised by HSE06's shift. Tauc's line is fitted where α is 100,000 to 400,000 per cm. The index is at 1550 nm, from that spectrum alone. The index leaves out the defects' absorption, below the Tauc gap or under 0.25 eV in r²SCAN. A nearly gapless cell's index can be a fifth from the others'.", "check_against_measurements": {"summary": "Against measurements on chalcogenide films and glasses, this method's mean error, and its root-mean-square error in a change, were: density 3% low and 4% (32 cases, and 1 with no value); Young's modulus 14% low and 20% (32 cases); index 7% high and 11% (18 cases); dielectric constant κ 4% high and 24% (8 cases, and 2 with no value); Tauc gap 22% low and 29% (27 cases). Over amorphous materials of all sorts, they were 1% high and 2% for 50 bond lengths, and 1% high and 13% for 53 coordination numbers. Between like materials the Tauc gap did no better than predicting no change. There were too few cases to judge dielectric constant κ. No formation energy or thermal conductivity was compared.", "properties": {"density": {"bar": "met", "least_change_taken_as_resolved": "10%"}, "Young's modulus": {"bar": "missed, with an error in a change of 20%, against a bar of 13% and 44% for predicting no change", "least_change_taken_as_resolved": "22%"}, "refractive index": {"bar": "missed, with an error in a change of 11%, against a bar of 3.5% and 22% for predicting no change", "least_change_taken_as_resolved": "13%"}, "mean bond length": {"bar": "missed, with an error in a change of 2.7% among films, against a bar of 2% and 22% for predicting no change", "least_change_taken_as_resolved": "4%"}, "mean coordination number": {"bar": "missed, with an error in a change of 13% (15% among films), against a bar of 10% and 69% for predicting no change", "least_change_taken_as_resolved": "17%"}}, "failed": {"Tauc gap, between like materials": "an error in a change of 29%, against a bar of 9% and 24% for predicting no change"}}, "atoms_in_the_cell": {"Ge": 26, "Sb": 36, "Se": 41}, "density_g_per_cm3": 5.253, "youngs_modulus_gpa": 28.224, "mean_coordination": 2.99, "mean_bond_length_angstrom": 2.63, "formation_energy_ev_per_atom": -0.054, "bulk_modulus_gpa": 22.286, "shear_modulus_gpa": 10.948, "failures": [], "structure_from_the_learned_potential": {"cubic_cell_side_angstrom": 14.377, "positions_angstrom": {"Ge": [[9.0, 4.023, 7.97], [10.126, 4.979, 3.496], [1.596, 3.657, 14.04], [11.169, 7.984, 4.172], [7.47, 5.111, 14.361], [2.209, 5.965, 9.251], [11.567, 1.269, 4.439], [6.765, 10.532, 7.165], [8.163, 0.667, 14.282], [7.164, 12.605, 8.551], [1.197, 4.086, 10.437], [9.995, 2.13, 0.783], [6.966, 2.075, 2.949], [3.224, 2.833, 10.843], [1.423, 0.731, 8.177], [7.458, 7.41, 6.399], [2.183, 11.234, 1.121], [8.484, 3.835, 1.934], [3.54, 12.22, 9.404], [8.596, 6.594, 10.337], [11.806, 2.983, 13.551], [8.877, 4.963, 12.292], [8.82, 2.658, 11.317], [1.27, 11.603, 6.564], [14.213, 10.496, 11.388], [0.77, 12.4, 12.738]], "Sb": [[9.285, 9.089, 14.104], [11.287, 4.635, 9.27], [5.138, 2.632, 4.868], [3.857, 4.781, 3.227], [2.479, 1.307, 4.81], [11.637, 13.561, 11.911], [9.604, 0.942, 6.25], [9.966, 13.117, 9.226], [1.227, 3.658, 3.816], [13.933, 3.383, 1.376], [2.859, 1.444, 13.087], [7.161, 7.915, 3.425], [12.766, 12.317, 6.436], [12.91, 3.318, 7.143], [2.542, 0.519, 2.062], [13.615, 8.625, 5.161], [3.335, 5.571, 0.434], [4.862, 9.339, 13.545], [8.266, 11.246, 1.398], [5.243, 3.699, 13.875], [5.781, 13.533, 4.769], [4.651, 9.082, 4.508], [7.918, 10.378, 11.892], [0.445, 5.252, 6.105], [5.211, 4.576, 11.125], [12.822, 11.074, 3.792], [14.038, 0.522, 1.437], [6.901, 7.703, 0.479], [14.295, 0.557, 12.916], [13.48, 8.864, 0.198], [10.974, 0.034, 2.156], [10.185, 10.321, 10.029], [3.166, 4.706, 7.058], [0.731, 10.001, 8.851], [8.387, 0.039, 3.841], [3.137, 8.798, 1.558]], "Se": [[5.6, 12.793, 10.385], [0.661, 8.564, 12.564], [2.553, 12.524, 3.061], [13.622, 0.456, 5.242], [3.138, 6.787, 4.737], [0.205, 4.803, 12.44], [3.653, 6.685, 11.007], [3.475, 12.515, 7.038], [12.562, 9.592, 7.373], [10.077, 12.457, 6.602], [10.702, 7.188, 9.377], [6.806, 11.117, 4.812], [5.169, 8.703, 7.14], [10.341, 10.221, 3.743], [11.1, 6.728, 2.12], [8.518, 3.409, 5.754], [8.962, 12.802, 13.794], [6.947, 8.223, 10.758], [0.384, 7.411, 8.76], [8.786, 9.278, 7.274], [14.174, 11.487, 0.57], [9.962, 6.332, 5.5], [1.86, 9.737, 5.235], [7.166, 1.208, 12.193], [11.109, 1.908, 11.379], [1.833, 13.638, 10.237], [11.889, 10.648, 12.11], [12.709, 13.359, 9.545], [3.096, 10.011, 10.091], [0.675, 7.748, 1.888], [6.168, 0.539, 1.237], [11.091, 5.274, 13.026], [5.63, 11.065, 0.968], [7.313, 5.734, 8.416], [3.058, 12.177, 13.475], [6.573, 5.462, 3.457], [12.051, 3.634, 4.125], [14.181, 2.393, 9.393], [6.367, 0.032, 7.116], [7.961, 2.242, 9.161], [3.489, 2.157, 8.534]]}}, "structure_relaxed_by_dft": {"cubic_cell_side_angstrom": 14.432, "positions_angstrom": {"Ge": [[8.986, 4.004, 7.899], [10.046, 4.927, 3.561], [1.493, 3.884, 14.055], [11.599, 7.899, 3.854], [7.527, 5.127, 14.401], [2.235, 6.15, 9.099], [11.482, 1.174, 4.409], [7.016, 10.507, 7.182], [8.073, 0.694, 14.363], [7.358, 12.514, 8.654], [1.265, 4.189, 10.311], [9.969, 2.117, 0.775], [6.914, 2.114, 2.994], [3.22, 2.858, 10.816], [1.527, 0.616, 8.304], [7.777, 7.415, 6.324], [1.859, 11.194, 1.11], [8.451, 3.802, 1.96], [3.665, 12.127, 9.547], [8.639, 6.573, 10.337], [11.765, 2.961, 13.551], [8.884, 4.942, 12.286], [8.761, 2.637, 11.339], [1.301, 11.745, 6.68], [14.24, 10.587, 11.503], [0.876, 12.688, 12.387]], "Sb": [[9.276, 9.125, 14.24], [11.28, 4.538, 9.225], [5.082, 2.317, 4.983], [3.973, 4.839, 3.122], [2.341, 1.366, 4.679], [11.491, 13.546, 12.124], [9.547, 0.812, 6.284], [10.096, 13.117, 9.501], [1.235, 3.771, 3.671], [13.88, 3.498, 1.379], [2.729, 1.643, 13.161], [7.321, 8.005, 3.346], [12.717, 12.403, 6.605], [12.932, 3.118, 7.113], [2.52, 0.367, 2.009], [13.926, 8.758, 5.415], [3.271, 5.786, 0.415], [4.788, 9.571, 13.731], [8.275, 11.309, 1.471], [5.199, 3.874, 13.931], [5.678, 13.753, 4.923], [5.009, 9.439, 4.473], [7.994, 10.328, 11.936], [0.291, 5.149, 5.999], [5.238, 4.575, 11.128], [13.155, 11.23, 3.978], [14.058, 0.627, 1.338], [6.874, 7.726, 0.462], [14.32, 0.746, 12.888], [13.425, 8.856, 0.18], [11.005, 14.413, 2.078], [10.293, 10.279, 10.104], [3.107, 4.987, 6.789], [0.661, 10.147, 8.98], [8.316, 0.018, 3.821], [2.998, 8.829, 1.598]], "Se": [[5.764, 12.567, 10.489], [0.722, 8.707, 12.693], [2.306, 12.472, 3.085], [13.58, 0.486, 5.285], [3.253, 6.787, 4.758], [0.211, 4.95, 12.284], [3.774, 6.744, 10.848], [3.529, 12.606, 7.227], [12.633, 9.731, 7.549], [10.118, 12.503, 6.456], [10.786, 7.093, 9.4], [7.076, 11.152, 4.858], [5.343, 8.76, 7.038], [10.851, 10.183, 3.326], [10.981, 6.526, 1.962], [8.457, 3.37, 5.702], [8.77, 12.836, 13.867], [6.976, 8.203, 10.809], [0.322, 7.559, 8.93], [9.032, 9.25, 7.348], [13.952, 11.423, 0.62], [10.184, 6.467, 5.438], [1.988, 9.682, 5.716], [7.081, 1.233, 12.258], [11.021, 1.81, 11.442], [2.218, 13.776, 10.576], [11.911, 10.657, 12.234], [12.802, 13.424, 9.851], [3.062, 9.973, 10.208], [0.55, 7.774, 1.947], [6.063, 0.615, 1.259], [11.118, 5.244, 12.977], [5.583, 11.076, 1.244], [7.385, 5.774, 8.359], [2.909, 12.265, 13.669], [6.601, 5.581, 3.509], [11.969, 3.549, 4.145], [14.311, 2.397, 9.38], [6.607, 14.38, 7.243], [7.879, 2.295, 9.181], [3.626, 1.874, 8.68]]}}, "run_times": ["melt and quench on a learned NEP in LAMMPS, and an anneal on PET-MAD-S 1.6, 6 runs (97 to 103 atoms): 1,069 to 1,158 s each on 4 vCPUs (AMD EPYC).", "r²SCAN+rVV10 relaxation in VASP, 6 runs (97 to 103 atoms): 406 to 969 s each on 16 vCPUs (AMD EPYC, Intel Xeon).", "r²SCAN response to a field in VASP, with no result, 2 runs: 145 to 5,416 s each on 16 vCPUs (Intel Xeon).", "r²SCAN+rVV10 elastic constants in VASP, 6 runs (97 to 103 atoms): 554 to 1,429 s each on 16 vCPUs (AMD EPYC, Intel Xeon).", "HSE06 levels in VASP, 4 runs (97 to 103 atoms): 136 to 205 s each on 16 vCPUs (AMD EPYC, Intel Xeon).", "r²SCAN optical spectrum in VASP, 4 runs (97 to 103 atoms): 341 to 523 s each on 16 vCPUs (AMD EPYC, Intel Xeon).", "r²SCAN response to a field in VASP, 2 runs (103 atoms): 1,503 to 2,005 s each on 16 vCPUs (AMD EPYC).", "r²SCAN+rVV10 force constants in VASP, 2 runs (103 atoms): 646 to 710 s each on 16 vCPUs (AMD EPYC)."]}